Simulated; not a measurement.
{"formula": "MgZnS2", "space_group": "R3m", "property": "electronic permittivity and Born charges", "method": {"name": "HSE06 perturbation theory, with the ions held, on the structure from r²SCAN", "program": "dft", "known_error": "In our tests of HSE06 on 19 crystals without moments, the electronic permittivity was typically 2% from the measured one, and at worst 35% too low."}, "notes": ["The indices and the reflectance, at normal incidence, hold well below the gap and above the vibrations, and the polarisability is by Clausius and Mossotti's relation. A single permittivity is a mean over directions, and the single index and the reflectance follow from the mean electronic permittivity. The principal indices are listed lowest first, and the birefringence is their spread.", "Tensors have x along a and y in the plane of a and b, and a Born tensor is that of the atom at its site's listed position, with a row for each direction of the field. An element's sites are numbered in the structure's order.", "The structure's stability wasn't tested in HSE06.", "The remaining notes are on the crystal's structure and ground state.", "The gap in r²SCAN is typically 20 to 30% too narrow, by our tests."], "structure": {"cell": {"a": 3.904, "c": 19.182}, "sites": [["Mg", "3a", 0, 0, 0], ["Zn", "3a", 0, 0, 0.4997], ["S", "3a", 0, 0, 0.378], ["S", "3a", 0, 0, 0.8721]], "relaxed_in": "r²SCAN", "starting_structure": "a calculated one from the Alexandria database"}, "values": {"electronic_permittivity": 4.41, "refractive_index": 2.1, "principal_refractive_indices": [2.084, 2.109, 2.109], "birefringence": 0.025, "reflectance_below_the_gap": 0.126, "electronic_polarisability_Å3_per_formula_unit": 10.7, "electronic_permittivity_tensor": [[4.45, 0, 0], [0, 4.45, 0], [0, 0, 4.34]], "born_charges_e": [{"site": "Mg", "mean": 1.92, "tensor": [[1.85, 0, 0], [0, 1.85, 0], [0, 0, 2.08]]}, {"site": "Zn", "mean": 2.01, "tensor": [[2.1, 0, 0], [0, 2.1, 0], [0, 0, 1.82]]}, {"site": "S1", "mean": -1.89, "tensor": [[-1.8, 0, 0], [0, -1.8, 0], [0, 0, -2.08]]}, {"site": "S2", "mean": -2.04, "tensor": [[-2.15, 0, 0], [0, -2.15, 0], [0, 0, -1.82]]}]}, "ground_state": {"method": "r²SCAN", "program": "dft", "energy_above_hull_meV_per_atom": 34, "magnetic_order": "none"}, "run_times": {"this_property": ["HSE06 single point (4 atoms, 32 k-points): 4 s on 16 vCPUs (AMD EPYC).", "HSE06 DFPT permittivity and Born charges with their ground state (4 atoms, 32 k-points, 256-point k-mesh for the field's response in a reduced basis, 600-point k-mesh for the sum of the electric susceptibility, 3×3×3 k-mesh for the exact exchange in that response): 4.3 min on 32 vCPUs (Intel Xeon).", "Together these used 2.3 vCPU-hours."]}}